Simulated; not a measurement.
{"formula": "UB2", "space_group": "P6/mmm", "property": "relaxed structure and ground state", "method": {"name": "r²SCAN+rVV10", "program": "dft", "spin_orbit_shift_from": {"band gap": "r²SCAN+rVV10+SOC", "formation energy": "r²SCAN+rVV10+SOC"}, "in_general": "The crystal is relaxed with density functional theory in a plane-wave PAW code, using r²SCAN+rVV10, with spin. That is r²SCAN, a meta-GGA functional, with the nonlocal rVV10 term for dispersion forces. DFT starts from a learned potential's guess (PET-MAD or PET-OMat) where that lies near the starting structure, and from the starting structure too where the guess goes far. A few collinear magnetic orders are tried wherever a moment survives, and the relaxation keeps the starting symmetry unless such an order lowers it. All this is at 0 K, for perfectly ordered crystals, without zero-point energy, spin–orbit coupling or a Hubbard U.", "caveats": ["The moments on uranium are the spins alone, without the orbital moment, which opposes the spin and is usually as large or larger. The real moments on uranium, and their order, may be quite different, and in many such metals they vanish.", "DFT can miss strong correlation in the 5f bands of uranium, so the real states at the Fermi level may be quite different.", "In our tests, r²SCAN's volumes for metals with moments on uranium ran from 4% too small to 7% too large."]}, "notes": ["A partly filled 5f shell has several states in r²SCAN, and a calculation can end in one that is up to 0.1 eV per atom above the lowest, with another gap and another ranking of the magnetic orders. In our tests, r²SCAN's volumes for metals with moments on uranium ran from 4% too small to 7% too large.", "The moments on uranium are the spins alone, without the orbital moment, which opposes the spin and is usually as large or larger. The real moments on uranium, and their order, may be quite different, and in many such metals they vanish.", "Uranium has no stable isotope, so this crystal is radioactive."], "caution": "Some of these results are doubtful; see the notes after them.", "values": {"volume_Å3_per_atom": 11.06, "density_g_per_cm3": 13.0, "formation_energy_eV_per_atom": -0.598, "cohesive_energy_eV_per_atom": 6.8, "band_gap_eV": 0.0, "formation_energy_with_spin_orbit_eV_per_atom": -0.628, "band_gap_with_spin_orbit_eV": 0.0, "magnetic_order": "ferromagnetic", "net_spin_moment_μB_per_formula_unit": 1.17, "largest_atomic_spin_moment_μB": 0.99}, "structure": {"cell": {"a": 3.078, "c": 4.044}, "sites": [["U", "1a", 0, 0, 0], ["B", "2d", "1/3", "2/3", 0.5]], "relaxed_in": "r²SCAN+rVV10", "starting_structure": "a measured one from the Crystallography Open Database", "before_relaxation": {"space_group": "P6/mmm", "cell": {"a": 3.13, "c": 3.989}, "sites": [["U", "1a", 0, 0, 0], ["B", "2d", "1/3", "2/3", 0.5]]}}, "measured": ["Measured at an unlisted temperature: a = 3.130 Å and c = 3.989 Å (Toth et al., Monatshefte für Chemie - Chemical Monthly, 1961; COD 1510847). The relaxed volume is 2.0% smaller."], "notes_on_the_results": {"notes": ["Relaxed UB₂: space group P6/mmm, 3 atoms in the primitive cell, 11.06 Å³ per atom, 13.00 g/cm³", "Neighbours: U has 12 B at 2.69 Å and 6 U at 3.08 Å. B has 3 B at 1.78 Å and 6 U at 2.69 Å.", "Formation energy: −0.598 eV per atom, from α-U (space group Cmcm) and α-rhombohedral B (space group R-3m).", "Cohesive energy: 6.80 eV per atom, from free atoms. The elements' own are U 6.01, B 6.30. U's measured enthalpy of sublimation is 5.5 eV (the OECD NEA's Chemical Thermodynamics). The method's error in an element's own can carry over to a compound's. The calculated values leave out spin–orbit coupling, which raises the cohesive energy of this crystal by 0.03 eV per atom, to 6.83. That estimate combines the change in its formation energy with those in the elements' own cohesive energies.", "Magnetism: undecided, since the lowest states are too close to rank with confidence. One has opposed spins and no net moment, and the results here are for another, which is ferromagnetic, with a net moment of 1.17 μB per formula unit (μ₀M = 0.412 T). The moments within atomic spheres, whose radii are about 0.4 of each atom's shortest bond and so grow with it, are U 0.99 μB.", "This is the lowest state found from nine collinear starts. On the structure relaxed from parallel spins, rougher runs with fewer k-points give the states these energies in meV per U, by the share of U–U pairs that are opposed: parallel, 0; none at 3.08 Å and all at 4.05 Å, +7.7; 1/3 at 3.08 Å and none at 4.05 Å (0.7 μB on U), +24; 1/3 at 3.08 Å and all at 4.05 Å (0.6 μB on U), +25. With the full k-points, and relaxed only where that promised a gain, the best other state lies 2.0 meV per U higher. The list leaves out further states, from +32 up.", "Band gap (r²SCAN+rVV10): none, so it is a metal. The density of states at the Fermi level, averaged over about 0.1 eV, is 0.68 per eV per atom. Its spin polarisation is 20%, in favour of the majority spin. DFT can miss strong correlation in the 5f bands of uranium, so the real states at the Fermi level may be quite different.", "In r²SCAN+rVV10 it is a metal with spin–orbit coupling and without it. The coupling raises the density of states at the Fermi level by 0.34 per eV per atom, to 1.02.", "Spin moments in μB with the coupling (and without it, on the same k-mesh), started from the ground state's own along c: U 0.82 (0.98), net 0.99 (1.15) per formula unit. Orbital moments aren't counted.", "In r²SCAN+rVV10 the coupling lowers the formation energy by 0.030 eV per atom, to −0.628."]}, "run_times": {"this_calculation": ["r²SCAN+rVV10 single point, 8 runs: from 3 s (3 atoms, 1,296 k-points, light settings) to 21 s (6 atoms, 864 k-points, spin-polarised, light settings) on 4 vCPUs (AMD EPYC), summing to 90 s.", "r²SCAN+rVV10 single point, 6 runs (spin-polarised): from 7 s (12 atoms, 324 k-points, light settings) to 32 s (12 atoms, 648 k-points) on 16 vCPUs, summing to 96 s.", "r²SCAN+rVV10 relaxation (3 atoms, 1,296 k-points, spin-polarised, 5 steps): 25 s on 4 vCPUs (AMD EPYC).", "r²SCAN+rVV10 relaxation, 3 runs (spin-polarised): from 16 s (3 atoms, 8,228 k-points, 5 steps) to 59 s (12 atoms, 288 k-points, 8 steps) on 16 vCPUs, summing to 1.9 min.", "r²SCAN+rVV10 single point with band energies (3 atoms, 8,712 k-points, bands at 444 k-points, spin-polarised): 12 s on 16 vCPUs (AMD EPYC).", "r²SCAN+rVV10 single point with density of states (3 atoms, 5,054 k-points, spin-polarised): 24 s on 4 vCPUs (AMD EPYC).", "r²SCAN+rVV10+SOC single point with density of states (3 atoms, 5,054 k-points): 35 s on 16 vCPUs (AMD EPYC).", "Together these used 77 vCPU-minutes."]}}